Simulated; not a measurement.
{"formula": "Ba2Sr2Au3", "space_group": "I2_13", "property": "plasma frequency and Fermi velocity", "method": {"name": "r²SCAN", "program": "The DFT code and BoltzTraP2 26.3.1", "known_error": "In our tests on 28 metals, its plasma frequencies missed the measured ones by 13% in the median and were mostly too high, most of all in the magnets Fe and FeSn, at 1.7 and 2.6 times the measured."}, "notes": ["BoltzTraP2 interpolated the bands from 433 irreducible k-points. The sums over the Fermi surface are at 300 K, without spin–orbit coupling. The plasma frequency is Drude's, unscreened. All electrons are taken to have one mean free path λ, which isn't calculated. Correlations that make electrons heavier are left out."], "structure": {"cell": {"a": 9.861}, "sites": [["Ba", "8a", 0.3136, 0.3136, 0.3136], ["Sr", "8a", 0.064, 0.064, 0.064], ["Au", "12b", 0.365, 0, 0.25]], "relaxed_in": "r²SCAN", "starting_structure": "a calculated one from the Alexandria database"}, "values": {"plasma_frequency_eV": 2.15, "rms_fermi_velocity_1e5_m_per_s": 3.05, "resistivity_times_mean_free_path_1e-16_ohm_m2": 35.5}, "ground_state": {"method": "r²SCAN", "program": "dft", "energy_above_hull_meV_per_atom": 24, "magnetic_order": "none"}, "notes_on_the_results": {"notes": ["On their own k-mesh, these sums have 0.65 states per eV and atom at the Fermi level."]}, "run_times": {"this_property": ["r²SCAN single point with band energies (14 atoms, 5×5×5 k-mesh, bands at 18 k-points): 37 s on 4 vCPUs (AMD EPYC).", "r²SCAN single point with band energies, 8 runs (14 atoms, 5×5×5 k-mesh): from 14 s (bands at 35 k-points) to 82 s (bands at 320 k-points) on 16 vCPUs (AMD EPYC), summing to 7.1 min.", "BoltzTraP2, band interpolation and Boltzmann transport, 5 runs (14 atoms, 8 bands): from 2 s (18 irreducible k-points) to 4 s (433 irreducible k-points) on 4 vCPUs (AMD EPYC), summing to 14 s.", "Together these used 2.0 vCPU-hours."]}}